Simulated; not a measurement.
{"formula": "NpO2(IO3)", "space_group": "Pna2_1", "property": "effective masses", "method": {"name": "r²SCAN without spin–orbit coupling or phonons, as the bare bands' conductivity masses, averaged over each edge's carriers at 300 K", "program": "The DFT code and BoltzTraP2 26.3.1"}, "notes": ["A carrier's mass is the harmonic mean over directions.", "The distance to the next band is the least at one k-point, among the states within 0.1 eV of the edge.", "A density-of-states mass is that of one band with both spins which would hold as many carriers.", "The moments are held in their order, which a real crystal may have lost at 300 K. Another order, even of nearly the same energy, can halve or double a heavy mass.", "Values are capped at 50 mₑ. A heavier mass is only rough, and the interpolation's noise can make it far too light.", "In reality an actinide's 5f bands are much changed by spin–orbit coupling and by correlation, which are left out, so the figures for any edge that is made of them are only a rough guide.", "Coordinates of k are in the reciprocal axes of the conventional cell.", "The remaining notes are on the crystal's structure and ground state.", "A partly filled 5f shell has several states in r²SCAN, and a calculation can end in one that is up to 0.1 eV per atom above the lowest, with another gap and another ranking of the magnetic orders.", "The ground state's moments on neptunium are the spins alone, without the orbital moments that spin–orbit coupling brings. The real moments on neptunium, and their order, may be quite different, or they may vanish.", "r²SCAN puts the filled 5f levels of neptunium too high and the empty ones too low, so the real gap may be much wider than r²SCAN's, as it was by 1.5 to 2 eV in our tests of three dioxides.", "With spin–orbit coupling a gap in r²SCAN is usually too narrow, so it needn't be nearer the real one than the gap without.", "r²SCAN can choose the wrong magnetic order, or give one to a crystal that really has none."], "caution": "Some of these results are doubtful; see the notes after them.", "structure": {"cell": {"a": 13.911, "b": 6.029, "c": 5.582}, "sites": [["Np", "4a", 0.0296, 0.249, 0], ["I", "4a", 0.2184, 0.509, 0.491], ["O", "4a", 0.0126, 1.0062, 0.1931], ["O", "4a", 0.0459, 0.49, 0.7896], ["O", "4a", 0.141, 0.7395, 0.4189], ["O", "4a", 0.1739, 0.3133, 0.2701], ["O", "4a", 0.176, 0.1012, 0.83]], "relaxed_in": "r²SCAN", "starting_structure": "a measured one from the Crystallography Open Database"}, "values": {"electron_mass_mₑ": 22, "electron_masses_by_direction_mₑ": {"along b": 15, "along c": 17, "along a": "over 50"}, "electron_density_of_states_mass_mₑ": 13, "effective_density_of_conduction_states_at_300_K_per_cm3": 1.1e+21, "conduction_bottom_at": "zone-boundary point k = (0, 0.5, 0)", "distance_to_the_next_conduction_band_of_its_spin_eV": 0.0, "distance_to_the_conduction_bottom_of_the_other_spin_eV": 0.26, "hole_mass_mₑ": "over 50", "hole_masses_by_direction_mₑ": {"along c": "over 50", "along b": "over 50", "along a": "over 50"}, "hole_density_of_states_mass_mₑ": 31, "effective_density_of_valence_states_at_300_K_per_cm3": 4.3e+21, "valence_top_at": "zone-boundary point k = (0.5, 0, 0)", "distance_to_the_next_valence_band_of_its_spin_eV": 0.0, "distance_to_the_valence_top_of_the_other_spin_eV": 1.48}, "ground_state": {"method": "r²SCAN", "program": "dft", "energy_above_hull_meV_per_atom": 2, "magnetic_order": "ferromagnetic", "kind_of_order_is_decided_in_this_method": false}, "notes_on_the_results": {"notes": ["Electrons, whose edge lies at the zone-boundary point k = (0, 0.5, 0): 15.0 mₑ along b, 16.7 along c and 97 along a, with a harmonic mean of 22.0. Their density-of-states mass, that of one band with both spins which would hold as many carriers as all their valleys do, is 12.5 mₑ. Two bands of one spin meet at the edge, to within 5 meV. The other spin's edge lies about 0.26 eV higher.", "Holes, whose edge lies at the zone-boundary point k = (0.5, 0, 0): 140 mₑ along c, 180 along b and 230 along a, with a harmonic mean of 180. Their density-of-states mass, that of one band with both spins which would hold as many carriers as all their valleys do, is 30.7 mₑ. Two bands of one spin meet at the edge, to within 5 meV. The other spin's edge lies about 1.48 eV lower.", "HSE06 puts the conduction bottom near k = (0, 0.33, 0), so the electrons' masses may differ from these.", "HSE06 puts the valence top at Γ, so the holes' masses may differ from these.", "The gap of these bands, 1.83 eV, is well under HSE06's, 3.95, so their edges may be other states than the real ones, or have other shapes.", "A check of the slopes at some points suggests that the interpolation makes the holes about 9% too heavy.", "The remaining notes are on the crystal's structure and ground state.", "The magnetic order is undecided, since the lowest states are too close to rank with confidence."], "on_the_method": {"known_error": "We have no test on magnets or on bands as narrow as its electrons' and holes', whose masses depend strongly on the functional, and whose real carriers often hop as small polarons."}}, "run_times": {"this_property": ["r²SCAN single point with band energies, 5 runs (28 atoms, 80 k-points, spin-polarised): from 3.5 min (bands at 1 k-point) to 21 min (bands at 320 k-points) on 16 vCPUs (AMD EPYC), summing to 47 min.", "BoltzTraP2, band interpolation and Boltzmann transport (28 atoms, 29 bands, 110 irreducible k-points): 6 s on 4 vCPUs (AMD EPYC).", "Together these used 13 vCPU-hours."]}}